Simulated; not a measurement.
{"formula": "ZrTiSb2", "space_group": "P2_1", "property": "orbital make-up of the electronic states", "method": {"name": "r²SCAN, with Löwdin's projections of the states", "program": "our DFT code", "known_error": "In our tests on 61 crystals, our DFT code and VASP agreed within 0.05 eV on a centre and 1 point on a share nine times in ten, but another choice of orbitals often changes a share by 10 to 60% of itself, and typically moves a centre by 0.1 eV, or by 0.3 for an early metal's d and 0.7 for a metal's p."}, "notes": ["Our DFT code projects the states on free atoms' orbitals, made orthogonal by Löwdin's method, and our own script averages over energy, so counts and shares are approximate.", "A shell's centre is the mean energy of the middle 80% of its filled states, over all its element's atoms, and its marks are the means around their 10% and 90% points. Its count includes its share of the bonds, so a formally empty shell has one too.", "Energies are from the Fermi level, and states are counted down to −17 eV. A shell may have gaps between its marks, so its centre is a mean and needn't be a level. Weight in a distant band can pull a mark far out, and the centre too.", "Densities of states are of both spins, and are converged to about 5%, except beside narrow peaks and in dips. Those at the Fermi level are averaged over about 0.1 eV, so beside a steep edge they take in its tail.", "The rest of the states lies in shells that aren't named, such as most elements' outer s, or in no orbital, as between the atoms. Most metals' empty p shells aren't projected on, so their neighbours' counts and shares take in part of that weight.", "These states are calculated without spin–orbit coupling, which would split Sb 5p."], "values": {"filled_shells": {"Zr 4d": {"electrons_per_atom": 3.3, "centre_eV": -2.18, "lower_mark_eV": -6.7, "upper_mark_eV": -0.4}, "Ti 3d": {"electrons_per_atom": 3.0, "centre_eV": -1.48, "lower_mark_eV": -4.7, "upper_mark_eV": -0.3}, "Sb 5s": {"electrons_per_atom": 1.6, "centre_eV": -9.87, "lower_mark_eV": -11.4, "upper_mark_eV": -6.0}, "Sb 5p": {"electrons_per_atom": 3.5, "centre_eV": -3.39, "lower_mark_eV": -6.1, "upper_mark_eV": -1.2}}, "states_at_the_fermi_level_per_eV_per_atom": 0.49, "mean_states_per_eV_per_atom_in_ranges_from_the_fermi_level": {"−1.5 to 0 eV": 0.75, "−0.3 to 0 eV": 0.52, "0 to 0.3 eV": 0.46, "0 to 1.5 eV": 0.83}, "shares_at_the_fermi_level_percent": {"Ti 3d": 52, "Zr 4d": 31, "Sb 5p": 11, "Sb 5s": 1, "the rest": 5}, "states_at_the_fermi_level_per_eV_per_atom_of_its_element": {"Zr 4d": 0.6, "Ti 3d": 1.02, "Sb 5s": 0.013, "Sb 5p": 0.11}}, "structure": {"cell": {"a": 5.541, "b": 5.554, "c": 5.546, "beta": 90.37}, "sites": [["Zr", "2a", 0.144, 0, 0.1079], ["Ti", "2a", 0.3581, 0.2835, 0.6096], ["Sb", "2a", 0.164, 0.7984, 0.59], ["Sb", "2a", 0.3464, 0.4848, 0.0976]], "relaxed_in": "r²SCAN", "starting_structure": "a calculated one from the Open Quantum Materials Database"}, "ground_state": {"method": "r²SCAN", "program": "our DFT code", "energy_above_hull_meV_per_atom": 49, "magnetic_order": "none"}, "notes_on_the_results": {"notes": ["Within 1.5 eV of the Fermi level the density of states, per eV and atom and averaged over about 0.1 eV, is highest (1.21) at +1.30 eV. Within 1.5 eV of the Fermi level it is lowest (0.44) at +0.15 eV."]}, "run_times": {"this_property": ["Our DFT code, r²SCAN single point with density of states (8 atoms, 7×7×7 k-mesh, 12×12×12 k-mesh for the density of states): 60 s on 16 vCPUs (AMD EPYC)."]}}